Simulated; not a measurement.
{"material": "amorphous SiO₂/largely crystalline HfO₂ with an oxide layer of 50% Ce and 50% Zr", "family": "dipole layers between amorphous silica and largely crystalline hafnia", "design": {"dopant": "Ce", "codopant": "Zr", "share": 50}, "added_cations_1e14_per_cm2": {"Ce": 3.63, "Zr": 3.63}, "method": "Learned potentials made this structure. NEP89 quenched the two films, and PET-MAD relaxed them, and then, with every mass set to 25 u, melted the middle of the stack at 5000 K, held it at 3200 K for 4.5 ps, cooled it to 1400 K in 9 ps and then to 100 K, and relaxed it. r²SCAN at 500 eV (PAW, Γ point, dipole correction) then relaxed it for up to 12 steps, towards 0.12 eV/Å. Atoms tagged 0 stayed where the potentials put them, and those tagged 2 moved as one body. The undoped stacks' and crystalline oxides' values were calculated beforehand in the DFT code, with the same PAW files. A threshold shift is the vacuum step of a blank, which is the same stack with a layer of HfO₂, less this stack's.", "check_against_measurements": "This method missed its check: for six elements, differences between mean shifts were 0.32 V off, where 0.25 was allowed and predicting no change gives 0.44. That supports a large change's direction, and not its size. The other quantities are unchecked. No measured shift was compared for Ce. No measured shift was compared for Zr.", "limits": "There is no silicon channel, gate metal or fixed charge, and the layer was put at the interface by hand. The potentials have no explicit long-range electrostatics. PET-MAD's energies favour large dipoles more than r²SCAN's do, so it probably exaggerates differences between layers. The slab's free faces can set its gap. The melt's height is fixed by an assumed volume for each oxide, which the added thickness mostly repeats.", "note": "This is one small glass. Its step scatters from glass to glass by 0.6 to 1.2 V, depending on the layer, so only the mean of many is a prediction. A state's shares are as the DFT code divides it among the atoms, and another division would give other shares.", "zero_of_the_shifts": "The blank only adds HfO₂ to HfO₂, which should shift nothing, yet its vacuum step lies 0.26 ± 0.05 V from that of the stack with no layer, for an unknown cause. So the zero of these shifts is unsure by about that much, and those from the blank were mostly more negative than the measured ones.", "threshold_shift_of_all_cells_V": {"mean": -0.404, "standard_error": 0.06, "cells": 124, "mean_from_the_stack_with_no_layer": -0.144}, "r2SCAN": {"vacuum_step_hafnia_less_silica_eV": -1.353, "slab_gap_eV": 1.479, "highest_filled_state_shares": {"Si": 0.0, "O": 0.95, "Hf": 0.04, "Zr": 0.0, "Ce": 0.01}, "lowest_empty_state_shares": {"Si": 0.0, "O": 0.05, "Hf": 0.0, "Zr": 0.0, "Ce": 0.95}, "threshold_shift_V": -0.173, "largest_force_left_eV_per_angstrom": 0.097, "dopants": {"Ce": {"effective_coordination_number": 4.63, "oxygen_bond_angstrom": 2.219, "share_of_its_oxygens_on_Si": 0.35, "share_of_its_oxygens_on_Hf": 0.47}, "Zr": {"effective_coordination_number": 5.09, "oxygen_bond_angstrom": 2.067, "share_of_its_oxygens_on_Si": 0.39, "share_of_its_oxygens_on_Hf": 0.52}}, "Si_O_Si_bridges": 40, "oxygens_on_one_Si": 16, "O_O_bonds": 0}, "structure_from_the_learned_potentials": {"cell_angstrom": [10.5, 10.5, 30.0], "elements": "Si Si O O Si O Si O Si Si O O O O O O Si O O Si O O Si O O O O O Si O O O O Si O O Si Si O O Si O Si Si O O Si Si O O O O O O Si O O O O O O O Si O O Si O Si Si O O Si O O O Hf Hf O Hf Hf O Hf Hf O O O O O O Hf O O O O O O O O O Hf Hf O O O Hf Hf O O O Hf O O O O Hf O Hf O O Hf Hf O Hf Hf Hf Hf O O O O O Hf O Hf O O O O O Hf O O O Hf Zr Ce O Zr Ce O O O O O O Zr O O O O Ce O O O Zr O O Ce", "tags": "101011110001111000100001101100000001100111100011101010011100011000010001112212221112122122111221222121121112122221211122121121211122221121211122111111111111111111111111", "positions_angstrom": [[10.074, 5.031, 11.319], [3.743, 7.962, 6.507], [7.706, 8.828, 12.502], [6.683, 7.696, 8.402], [0.35, 6.454, 13.878], [1.335, 7.952, 9.772], [7.541, 0.684, 16.257], [2.721, 5.636, 9.571], [7.82, 4.75, 7.56], [2.595, 2.684, 7.837], [5.491, 1.182, 6.674], [8.114, 5.457, 17.137], [8.671, 3.344, 18.619], [3.154, 4.04, 18.491], [6.014, 9.711, 10.617], [7.615, 5.301, 9.079], [2.109, 6.927, 8.817], [10.08, 1.79, 8.673], [6.341, 7.031, 10.8], [6.416, 6.373, 9.287], [4.412, 10.348, 8.636], [3.906, 3.559, 8.156], [4.159, 0.345, 7.099], [6.996, 9.797, 16.966], [5.338, 8.436, 12.907], [9.396, 4.462, 7.397], [2.381, 0.715, 15.455], [4.44, 1.321, 10.957], [6.806, 7.455, 6.791], [1.114, 6.364, 7.685], [6.284, 1.548, 9.17], [2.072, 2.208, 9.273], [2.573, 7.153, 5.655], [4.028, 4.717, 9.277], [5.128, 5.672, 8.624], [0.179, 3.784, 10.441], [10.213, 7.841, 9.836], [6.64, 1.864, 7.605], [7.368, 5.939, 6.535], [0.506, 5.354, 12.648], [10.208, 1.257, 12.609], [4.177, 2.546, 16.617], [9.347, 8.906, 12.462], [9.496, 8.738, 6.863], [3.752, 9.564, 6.207], [1.523, 3.654, 7.163], [4.003, 4.15, 17.029], [0.558, 2.281, 9.904], [4.381, 4.007, 10.675], [0.493, 5.216, 5.467], [7.511, 7.639, 15.258], [6.892, 3.44, 7.328], [8.714, 1.782, 12.299], [9.544, 8.254, 8.424], [1.056, 6.641, 6.093], [9.942, 6.332, 10.344], [9.684, 8.923, 10.887], [0.513, 1.294, 11.184], [3.296, 7.754, 8.072], [2.926, 1.389, 6.946], [8.011, 1.134, 7.207], [10.003, 10.221, 13.13], [4.438, 2.76, 11.74], [10.473, 7.84, 5.91], [5.292, 7.533, 6.175], [9.605, 1.288, 7.179], [10.063, 10.273, 6.797], [5.284, 0.461, 9.879], [0.107, 3.94, 6.459], [7.954, 8.522, 6.32], [10.096, 2.412, 6.071], [6.31, 8.468, 11.627], [2.976, 0.606, 18.756], [5.768, 9.282, 20.821], [1.877, 4.02, 22.716], [8.596, 0.519, 24.097], [7.057, 2.148, 19.188], [4.595, 7.525, 22.522], [3.35, 0.521, 24.107], [6.01, 2.271, 22.997], [6.787, 0.442, 14.806], [1.808, 9.201, 19.203], [1.67, 2.328, 18.976], [9.847, 4.023, 22.511], [0.496, 2.154, 20.701], [9.846, 0.522, 22.515], [4.646, 2.275, 24.473], [5.759, 7.604, 18.823], [4.595, 0.525, 22.519], [0.763, 5.771, 22.997], [3.052, 7.498, 18.823], [10.004, 5.924, 15.177], [8.434, 2.243, 20.783], [9.844, 7.522, 22.512], [1.876, 7.523, 22.717], [5.583, 0.502, 18.852], [9.894, 2.274, 24.471], [7.454, 9.272, 24.521], [7.453, 5.767, 24.526], [7.041, 9.283, 19.063], [6.01, 9.271, 22.999], [0.932, 2.354, 16.946], [0.612, 4.105, 19.03], [2.203, 2.272, 24.533], [9.468, 7.402, 20.362], [9.622, 0.465, 20.412], [9.155, 0.978, 16.113], [2.204, 9.272, 24.532], [8.463, 9.148, 20.604], [3.348, 7.522, 24.109], [7.125, 0.521, 22.706], [4.596, 4.029, 22.522], [1.875, 0.522, 22.719], [4.557, 8.874, 15.746], [0.763, 2.271, 23.001], [3.081, 4.619, 15.744], [9.005, 7.253, 16.415], [3.208, 5.698, 20.588], [9.895, 9.268, 24.472], [8.599, 7.518, 24.098], [9.58, 3.96, 20.39], [7.452, 2.269, 24.52], [4.312, 0.587, 20.433], [4.438, 7.509, 20.39], [0.762, 9.271, 23.0], [1.701, 5.855, 19.217], [7.126, 4.021, 22.707], [3.255, 9.297, 20.611], [5.709, 2.199, 20.876], [1.479, 6.14, 17.204], [7.122, 7.519, 22.713], [3.348, 4.021, 24.108], [9.894, 5.769, 24.468], [8.598, 4.019, 24.096], [0.386, 5.777, 20.901], [0.533, 9.421, 20.875], [4.645, 5.772, 24.483], [5.017, 5.41, 17.223], [2.202, 5.772, 24.528], [4.449, 4.048, 20.405], [3.193, 2.394, 20.469], [8.225, 0.47, 18.955], [4.647, 9.274, 24.478], [6.008, 5.769, 23.004], [6.253, 8.975, 14.648], [9.156, 3.48, 16.545], [10.112, 8.899, 16.299], [7.696, 3.301, 12.915], [2.297, 2.764, 14.733], [8.155, 3.558, 14.799], [0.487, 7.572, 19.096], [0.438, 2.111, 13.777], [1.788, 6.991, 14.396], [2.147, 9.308, 17.132], [5.715, 5.829, 20.808], [6.779, 5.814, 18.603], [5.825, 2.982, 12.525], [9.956, 7.648, 13.227], [7.075, 2.039, 17.039], [3.256, 2.776, 12.848], [2.882, 7.136, 16.223], [5.99, 3.932, 19.055], [8.598, 4.698, 11.874], [0.454, 0.372, 18.67], [0.541, 0.15, 16.519], [8.396, 5.644, 20.128], [8.304, 7.684, 18.459], [4.112, 0.279, 16.808]]}, "structure_after_r2SCAN": {"cell_angstrom": [10.5, 10.5, 30.0], "elements": "Si Si O O Si O Si O Si Si O O O O O O Si O O Si O O Si O O O O O Si O O O O Si O O Si Si O O Si O Si Si O O Si Si O O O O O O Si O O O O O O O Si O O Si O Si Si O O Si O O O Hf Hf O Hf Hf O Hf Hf O O O O O O Hf O O O O O O O O O Hf Hf O O O Hf Hf O O O Hf O O O O Hf O Hf O O Hf Hf O Hf Hf Hf Hf O O O O O Hf O Hf O O O O O Hf O O O Hf Zr Ce O Zr Ce O O O O O O Zr O O O O Ce O O O Zr O O Ce", "tags": "101011110001111000100001101100000001100111100011101010011100011000010001112212221112122122111221222121121112122221211122121121211122221121211122111111111111111111111111", "positions_angstrom": [[9.97, 4.937, 11.202], [3.743, 7.962, 6.507], [7.585, 8.763, 12.501], [6.683, 7.696, 8.402], [0.203, 6.299, 13.743], [1.305, 7.918, 9.79], [7.323, 0.518, 15.941], [2.722, 5.633, 9.57], [7.82, 4.75, 7.56], [2.595, 2.684, 7.837], [5.491, 1.182, 6.674], [7.956, 5.212, 16.879], [8.421, 3.068, 18.256], [2.922, 3.835, 18.105], [6.045, 9.704, 10.559], [7.615, 5.301, 9.079], [2.109, 6.927, 8.817], [10.08, 1.79, 8.673], [6.326, 7.0, 10.789], [6.416, 6.373, 9.287], [4.412, 10.348, 8.636], [3.906, 3.559, 8.156], [4.159, 0.345, 7.099], [6.836, 9.565, 16.585], [5.159, 8.382, 12.745], [9.396, 4.462, 7.397], [2.173, 0.515, 15.066], [4.4, 1.274, 10.915], [6.806, 7.455, 6.791], [1.114, 6.364, 7.685], [6.284, 1.548, 9.17], [2.072, 2.208, 9.273], [2.573, 7.153, 5.655], [4.028, 4.717, 9.277], [5.128, 5.672, 8.624], [0.15, 3.721, 10.373], [10.184, 7.786, 9.821], [6.64, 1.864, 7.605], [7.368, 5.939, 6.535], [0.396, 5.22, 12.531], [10.012, 1.136, 12.476], [3.945, 2.384, 16.215], [9.225, 8.799, 12.439], [9.496, 8.738, 6.863], [3.752, 9.564, 6.207], [1.523, 3.654, 7.163], [3.788, 3.968, 16.667], [0.56, 2.231, 9.89], [4.415, 3.994, 10.652], [0.493, 5.216, 5.467], [7.282, 7.309, 15.021], [6.892, 3.44, 7.328], [8.512, 1.551, 12.056], [9.544, 8.254, 8.424], [1.056, 6.641, 6.093], [9.89, 6.266, 10.274], [9.583, 8.828, 10.879], [0.454, 1.206, 11.145], [3.296, 7.754, 8.072], [2.926, 1.389, 6.946], [8.011, 1.134, 7.207], [9.918, 10.113, 13.102], [4.32, 2.717, 11.667], [10.473, 7.84, 5.91], [5.292, 7.533, 6.175], [9.605, 1.288, 7.179], [10.063, 10.273, 6.797], [5.288, 0.45, 9.857], [0.107, 3.94, 6.459], [7.954, 8.522, 6.32], [10.096, 2.412, 6.071], [6.227, 8.444, 11.556], [2.711, 0.392, 18.352], [5.466, 9.043, 20.429], [1.577, 3.768, 22.314], [8.297, 0.267, 23.696], [6.779, 1.913, 18.819], [4.296, 7.273, 22.121], [3.05, 0.269, 23.706], [5.711, 2.018, 22.596], [6.591, 0.274, 14.486], [1.503, 8.963, 18.797], [1.394, 2.078, 18.613], [9.548, 3.771, 22.11], [0.211, 1.915, 20.313], [9.547, 0.27, 22.114], [4.346, 2.022, 24.072], [5.48, 7.376, 18.436], [4.296, 0.273, 22.118], [0.464, 5.519, 22.596], [2.774, 7.276, 18.444], [9.863, 5.675, 14.995], [8.147, 2.006, 20.418], [9.545, 7.27, 22.111], [1.576, 7.271, 22.316], [5.296, 0.225, 18.45], [9.594, 2.022, 24.07], [7.154, 9.02, 24.12], [7.154, 5.515, 24.125], [6.766, 9.044, 18.702], [5.711, 9.019, 22.598], [0.763, 2.149, 16.561], [0.335, 3.862, 18.608], [1.904, 2.019, 24.131], [9.206, 7.174, 19.978], [9.333, 0.228, 20.021], [8.928, 0.83, 15.825], [1.905, 9.02, 24.13], [8.167, 8.911, 20.232], [3.049, 7.269, 23.708], [6.826, 0.269, 22.304], [4.296, 3.776, 22.12], [1.576, 0.269, 22.318], [4.375, 8.718, 15.51], [0.463, 2.019, 22.6], [2.892, 4.478, 15.387], [8.796, 7.024, 16.163], [2.936, 5.461, 20.194], [9.595, 9.015, 24.07], [8.3, 7.266, 23.697], [9.306, 3.719, 20.003], [7.153, 2.017, 24.119], [4.026, 0.341, 20.036], [4.154, 7.278, 19.999], [0.462, 9.018, 22.599], [1.432, 5.607, 18.823], [6.826, 3.769, 22.306], [2.948, 9.069, 20.201], [5.412, 1.939, 20.473], [1.312, 5.892, 16.827], [6.823, 7.267, 22.312], [3.049, 3.769, 23.707], [9.595, 5.516, 24.067], [8.299, 3.766, 23.695], [0.112, 5.537, 20.493], [0.221, 9.14, 20.456], [4.346, 5.52, 24.082], [4.813, 5.213, 16.873], [1.903, 5.52, 24.127], [4.171, 3.81, 20.012], [2.902, 2.166, 20.075], [7.938, 0.233, 18.588], [4.348, 9.022, 24.076], [5.709, 5.517, 22.603], [6.138, 8.788, 14.474], [9.064, 3.323, 16.244], [9.838, 8.716, 15.975], [7.549, 3.128, 12.7], [2.054, 2.645, 14.464], [7.942, 3.389, 14.564], [0.192, 7.318, 18.649], [0.091, 2.085, 13.658], [1.626, 6.906, 14.188], [1.896, 9.092, 16.738], [5.44, 5.597, 20.391], [6.517, 5.585, 18.266], [5.624, 2.889, 12.591], [9.758, 7.496, 13.173], [6.74, 1.807, 16.712], [2.992, 2.734, 12.58], [2.776, 6.967, 15.969], [5.723, 3.693, 18.682], [8.491, 4.549, 11.713], [0.187, 0.164, 18.271], [0.305, -0.069, 16.083], [8.129, 5.405, 19.768], [8.024, 7.45, 18.12], [3.863, 0.125, 16.439]]}, "run_times": ["melt and quench of 2 cells with the learned potential PET-MAD, 64 runs (168 atoms): 3,961 to 6,236 s each on 4 vCPUs (AMD EPYC, Intel Xeon).", "r²SCAN relaxation, 126 runs (168 atoms): 419 to 7,261 s each on 16 vCPUs (AMD EPYC, Intel Xeon).", "HSE06 single point, 4 runs (168 atoms): 572 to 2,660 s each on 16 vCPUs (AMD EPYC, Intel Xeon).", "r²SCAN relaxation, with no result as it passed its time limit: 21,604 s on 16 vCPUs (AMD EPYC)."]}